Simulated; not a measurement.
{"formula": "Ti3NbFe8", "space_group": "R3m", "property": "electric field gradients and quadrupole couplings", "method": {"name": "r²SCAN", "program": "dft", "known_error": "In our tests on 74 crystals, none a known magnet or with a U, 83 quadrupole couplings lay typically 10% from the measured ones, but small ones can be far off, and in four salts with nearly degenerate d orbitals Fe's Mössbauer splittings were mostly 1.6 to 3 times too large."}, "notes": ["The gradients are for atoms at rest. Vzz is the tensor's principal value of largest size. A coupling is the size of eQVzz/h, for the isotope's tabulated quadrupole moment Q (Stone, IAEA, INDC(NDS)-0833, 2021). A site's number counts its element's sites in the structure's order.", "The gradients are those of the magnetic state, whose order, uneven filling of the orbitals or slight distortion can give a site a gradient or an asymmetry that the structure's symmetry forbids. Where it makes a site's atoms differ, the largest is given. An NQR line leaves out the hyperfine field of that order, which would split it.", "The remaining notes are on the crystal's structure and ground state.", "r²SCAN puts the magnetic metals Cr, Fe and Co too low in energy beside many of their compounds, so one that has been made can seem unstable, most of all where that element is among its competing phases.", "r²SCAN can give a metal moments that are too large, or that the real one lacks, and can choose the wrong order."], "structure": {"cell": {"a": 4.837, "c": 23.702}, "sites": [["Ti", "3a", 0, 0, 0], ["Ti", "3a", 0, 0, 0.1244], ["Ti", "3a", 0, 0, 0.4982], ["Nb", "3a", 0, 0, 0.6237], ["Fe", "3a", 0, 0, 0.3116], ["Fe", "3a", 0, 0, 0.8116], ["Fe", "9b", 0.1666, 0.8334, 0.3951], ["Fe", "9b", 0.1665, 0.8335, 0.8947]], "relaxed_in": "r²SCAN", "starting_structure": "a guess, made by putting other elements into another crystal's structure, and relaxing or resizing it with learned potentials"}, "values": {"sites": {"Ti1": {"Vzz_1e21_V_per_m2": 0.47, "asymmetry": 0.0, "isotope": "49Ti", "quadrupole_coupling_size_MHz": 2.79, "highest_NQR_line_MHz": 0.597}, "Ti2": {"Vzz_1e21_V_per_m2": 0.1, "asymmetry": 0.0, "isotope": "49Ti", "quadrupole_coupling_size_MHz": 0.626, "highest_NQR_line_MHz": 0.134}, "Ti3": {"Vzz_1e21_V_per_m2": -0.49, "asymmetry": 0.0, "isotope": "49Ti", "quadrupole_coupling_size_MHz": 2.9, "highest_NQR_line_MHz": 0.621}, "Nb": {"Vzz_1e21_V_per_m2": -0.39, "asymmetry": 0.0, "Vzz_axis": "along c (towards a neighbouring Ti)", "isotope": "93Nb", "quadrupole_coupling_size_MHz": 2.98, "highest_NQR_line_MHz": 0.497}, "Fe1": {"Vzz_1e21_V_per_m2": -5.57, "asymmetry": 0.0}, "Fe2": {"Vzz_1e21_V_per_m2": -6.24, "asymmetry": 0.0}, "Fe3": {"Vzz_1e21_V_per_m2": -6.17, "asymmetry": 0.11}, "Fe4": {"Vzz_1e21_V_per_m2": -5.67, "asymmetry": 0.09}}}, "ground_state": {"method": "r²SCAN", "program": "dft", "energy_above_hull_meV_per_atom": 5, "magnetic_order": "ferrimagnetic"}, "notes_on_the_results": {"notes": ["By Löwdin's projections, Nb's d orbitals hold 4.45 electrons, and dxy + dx²−y² − (dxz + dyz)/2 − dz² is −0.01, with z along the axis of Vzz. These counts move charge from anions to cations, so they compare only between sites with like neighbours, and to about 0.03 electron. A positive imbalance makes Vzz more positive, but uneven p orbitals, which aren't counted, often outweigh it.", "At Ti1, Ti2, Ti3, Fe1, Fe2, Fe3 and Fe4, a coarser mesh of k-points may change the gradient by up to a quarter, or by 0.04 × 10²¹ V/m² where it is small."]}, "run_times": {"this_property": ["r²SCAN single point with electric field gradients, 2 runs (12 atoms, spin-polarised): 37 s (500 k-points) and 61 s (1,323 k-points) on 16 vCPUs (AMD EPYC).", "r²SCAN single point (12 atoms, 500 k-points, spin-polarised): 47 s on 16 vCPUs (AMD EPYC).", "Together these used 39 vCPU-minutes."]}}